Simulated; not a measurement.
{"formula": "Rb2AsH", "space_group": "Cmcm", "property": "relaxed structure and formation energy", "method": {"name": "r²SCAN+rVV10", "program": "dft"}, "notes": ["A learned potential took the relaxation's first steps, and DFT finished it. No distortion of lower symmetry was looked for, except any that an order of spins or orbitals brings, so the crystal may be unstable against one.", "The hull is built from a list of measured and predicted phases of these elements, in the same method. Most of those were relaxed by a learned potential and then loosely by DFT, which in a few left the potential's cell as it was.", "The formation energy leaves out zero-point energy, which matters with so much hydrogen.", "The formation energy is relative to bcc Rb, grey As and H₂ molecules.", "Our list of phases has no other structure of this formula, so none was compared.", "The gap in r²SCAN+rVV10 is typically 20 to 30% too narrow, by our tests."], "structure": {"cell": {"a": 8.435, "b": 7.905, "c": 8.433}, "sites": [["Rb", "8e", 0.2493, 0, 0], ["As", "4c", 0, 0.2528, 0.25], ["H", "4c", 0, 0.0576, 0.25]], "relaxed_in": "r²SCAN+rVV10", "before_relaxation": {"source": "a guess, made by putting other elements into another crystal's structure, and relaxing or resizing it with learned potentials", "space_group": "Cmcm", "cell": {"a": 8.444, "b": 7.875, "c": 8.445}, "sites": [["Rb", "8e", 0.2483, 0, 0], ["As", "4c", 0, 0.2514, 0.25], ["H", "4c", 0, 0.0545, 0.25]]}}, "values": {"formation_energy_eV_per_atom": -0.464, "energy_above_hull_meV_per_atom": 0, "cohesive_energy_eV_per_atom": 2.23, "band_gap_eV": 1.15, "gap_is_direct": true, "least_direct_gap_eV": 1.15, "density_g_per_cm3": 2.92, "volume_Å3_per_atom": 35.15, "magnetic_order": "none", "dimensions_of_bonding": 3, "is_polar": false, "nearest_neighbours_Å": {"As–H": 1.54, "Rb–H": 3.01}, "neighbours": {"Rb": "2 H at 3.01 Å (91° apart) and 4 As (2 at 3.57 and 2 at 3.59 Å)", "As": "1 H at 1.54 Å and 8 Rb (4 at 3.57 and 4 at 3.59 Å)", "H": "1 As at 1.54 Å and 4 Rb at 3.01 Å"}, "shortest_distances_of_other_pairs_Å": {"Rb–Rb": 3.95}, "lowest_mixture_of_other_formulas": [{"formula": "RbAs", "space_group": "P2_12_12_1", "share_of_atoms": 0.5, "formation_energy_eV_per_atom": -0.577, "structure_is_from": "the Materials Project"}, {"formula": "RbH", "space_group": "Fm-3m", "share_of_atoms": 0.5, "formation_energy_eV_per_atom": -0.279, "structure_is_from": "the Materials Project"}], "energy_above_that_mixture_meV_per_atom": -36}, "notes_on_the_results": {"notes": ["The relaxed crystal is itself among the listed phases, one built by analogy with a form of K₂AsH.", "No moments survive from a start with parallel spins.", "The band gap is direct, at Γ. The valence bands are as high at the zone-boundary point k = (1, 0, 0), to within 0.01 eV. Here k is in the reciprocal axes of the conventional cell."], "on_the_method": {"known_error": "On compounds with a large volume per atom in our tests, it missed measured formation enthalpies by 0.06 eV per atom and volumes by 1.7% on average. Its competing phases and elements may have used any of our builds. Put on one zero, their energies agreed within 0.13 meV per atom in nine of ten, but about one magnetic run in fifty ended in another state."}}, "run_times": {"relaxation_and_ground_state": ["The learned potential PET-MAD, first guess at the structure, which DFT may not use (8 atoms): 7 s on 4 vCPUs (Intel Xeon).", "r²SCAN+rVV10 single point (8 atoms, 32 k-points, spin-polarised): 13 s on 4 vCPUs (Intel Xeon).", "r²SCAN+rVV10 relaxation (8 atoms, 32 k-points, 5 steps): 17 s on 4 vCPUs (Intel Xeon).", "r²SCAN+rVV10 relaxation (8 atoms, 150 k-points, 2 steps): 7 s on 16 vCPUs (Intel Xeon).", "r²SCAN+rVV10 single point with band energies, 2 runs (8 atoms, 32 k-points): 8 s (bands at 8 k-points) and 17 s (bands at 58 k-points) on 4 vCPUs (Intel Xeon).", "Together these used 6.0 vCPU-minutes."]}}